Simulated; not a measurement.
{"formula": "GdURu2", "space_group": "P4/mmm", "property": "electric field gradients and quadrupole couplings", "method": {"name": "r²SCAN", "program": "dft", "known_error": "In our tests on 74 crystals, none a known magnet or with a U, 83 quadrupole couplings lay typically 10% from the measured ones, but small ones can be far off, and in four salts with nearly degenerate d orbitals Fe's Mössbauer splittings were mostly 1.6 to 3 times too large."}, "notes": ["The gradients are for atoms at rest. Vzz is the tensor's principal value of largest size. A coupling is the size of eQVzz/h, for the isotope's tabulated quadrupole moment Q (Stone, IAEA, INDC(NDS)-0833, 2021).", "Spin–orbit coupling is left out, which can move the gradients at and beside Gd and U. In our tests it moved some heavy elements' by next to nothing, and Bi's in Bi₂Se₃ by over half.", "The gradient at Gd is less sure than the known error says: in our tests on three metals, Gd's was 0.4 to 1.6 times the measured one.", "The gradients are those of the magnetic state, whose order, uneven filling of the orbitals or slight distortion can give a site a gradient or an asymmetry that the structure's symmetry forbids. Where it makes a site's atoms differ, the largest is given. An NQR line leaves out the hyperfine field of that order, which would split it.", "The remaining notes are on the crystal's structure and ground state.", "A partly filled 5f shell has several states in r²SCAN, and a calculation can end in one that is up to 0.1 eV per atom above the lowest, with another gap and another ranking of the magnetic orders. In our tests, r²SCAN's volumes for metals with moments on uranium ran from 4% too small to 7% too large.", "DFT can miss strong correlation in the 5f bands of uranium, so the real states at the Fermi level may be quite different.", "r²SCAN can give a metal moments that are too large, or that the real one lacks, and can choose the wrong order."], "caution": "Some of these results are doubtful; see the notes after them.", "structure": {"cell": {"a": 3.348, "c": 7.068}, "sites": [["Gd", "1a", 0, 0, 0], ["U", "1b", 0, 0, 0.5], ["Ru", "2h", 0.5, 0.5, 0.2875]], "relaxed_in": "r²SCAN", "starting_structure": "a calculated one from the Alexandria database"}, "values": {"sites": {"Gd": {"Vzz_1e21_V_per_m2": -5.33, "asymmetry": 0.0, "Vzz_axis": "along c", "isotope": "155Gd", "quadrupole_coupling_size_MHz": 164, "highest_NQR_line_MHz": 81.8}, "U": {"Vzz_1e21_V_per_m2": null}, "Ru": {"Vzz_1e21_V_per_m2": 0.9, "asymmetry": 0.0, "isotope": "101Ru", "quadrupole_coupling_size_MHz": 10.0, "highest_NQR_line_MHz": 3.0}}}, "ground_state": {"method": "r²SCAN", "program": "dft", "energy_above_hull_meV_per_atom": 86, "magnetic_order": "ferromagnetic"}, "notes_on_the_results": {"notes": ["In 10²¹ V/m², Vzz comes out as −18.9 (asymmetry 0.00) at U. That isn't given as a value, since the f shell may be partly filled, and this calculation can't be relied on for which of its orbitals are filled.", "At Ru, a coarser mesh of k-points may change the gradient by up to a quarter, or by 0.04 × 10²¹ V/m² where it is small.", "The remaining notes are on the crystal's structure and ground state.", "The ground state's moments on uranium are the spins alone, without the orbital moments that spin–orbit coupling brings. The real moments on uranium, and their order, may be quite different, and in many such metals they vanish."]}, "run_times": {"this_property": ["r²SCAN single point with electric field gradients, 2 runs (4 atoms, spin-polarised): 94 s (4,624 k-points) and 3.3 min (12,672 k-points) on 16 vCPUs (Intel Xeon)."]}}